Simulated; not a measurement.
{"formula": "LiYF4", "space_group": "I4_1/a", "property": "spin–orbit splittings at the band edges", "method": {"name": "r²SCAN with spin–orbit coupling", "program": "dft", "known_error": "In our tests on 11 semiconductors with no atom heavier than tellurium, r²SCAN's split-off energies were typically 5% under the measured ones (in Carrier and Wei, arXiv:cond-mat/0403409), while its gaps are usually too narrow, and its spin splittings have had only one test against measurement (Sakano et al., arXiv:1205.3005)."}, "notes": ["The bands, and so the gap, were made self-consistent with spin–orbit coupling, with no atom moved.", "The crystal has an inversion, which with time reversal keeps every level twofold, so no band's spins are split.", "Coordinates of k are in the reciprocal axes of the conventional cell.", "The remaining notes are on the crystal's structure and ground state.", "The gap of a halide in r²SCAN is typically 25 to 35% too narrow, by our tests."], "caution": "The crystal's structure or ground state is in some doubt; see the notes after the results.", "values": {"r²SCAN_gap_without_the_coupling_eV": 8.92, "r²SCAN_gap_with_the_coupling_eV": 8.92, "valence_top_at": "zone-boundary point k = (0, 0, 1)", "conduction_bottom_at": "Γ", "valence_spin_splitting_meV": 0, "valence_spin_splitting_coefficient_α_eV_Å": 0, "conduction_spin_splitting_meV": 0, "conduction_spin_splitting_coefficient_α_eV_Å": 0}, "measured": ["Measured: band gap 10.3 eV (scheelite, single crystal).", "Measured: optical gap 10.7 eV (single crystal, reflection spectra)."], "structure": {"origin_choice": 2, "cell": {"a": 5.158, "c": 10.73}, "sites": [["Li", "4a", 0, 0.25, 0.125], ["Y", "4b", 0, 0.25, 0.625], ["F", "16f", 0.1638, 0.0305, 0.794]], "relaxed_in": "r²SCAN", "starting_structure": "a calculated one from the Materials Project"}, "ground_state": {"method": "r²SCAN", "program": "dft", "energy_above_hull_meV_per_atom": 0, "magnetic_order": "none"}, "notes_on_the_results": {"notes": ["Without the coupling, the conduction edge at Γ has three levels within 100 meV. With it, the second pair of levels there lies 92 meV higher than the first, and the third 99 meV higher. The closest fit to one threefold level has a split-off energy of under 1 meV. That doesn't count as a value, since unrelated levels can fit so small an energy by chance.", "Without the coupling, the valence edge isn't a threefold level that lies clear of the other bands, so it gets no split-off energy.", "The remaining notes are on the crystal's structure and ground state.", "The crystal's relaxation began in space group C2/c with 12 atoms in the primitive cell, and ended within 0.03 Å of the higher symmetry of space group I4_1/a.", "Learned potentials relaxed some other structures of this formula and put them higher, and DFT didn't calculate them, so one may still be lower."]}, "run_times": {"this_property": ["r²SCAN+SOC single point with band energies (12 atoms, 75 k-points, with a search for the band edges over many further k-points): 10 s on 16 vCPUs (AMD EPYC)."]}}